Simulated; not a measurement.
{"formula": "BaZrF6", "space_group": "P2_1/c", "property": "orbital make-up of the electronic states", "method": {"name": "r²SCAN, with Löwdin's projections of the states", "program": "our DFT code", "known_error": "In our tests on 61 crystals, our DFT code and VASP agreed within 0.05 eV on a centre and 1 point on a share nine times in ten, but another choice of orbitals often changes a share by 10 to 60% of itself, and typically moves a centre by 0.1 eV, or by 0.3 for an early metal's d and 0.7 for a metal's p."}, "notes": ["Our DFT code projects the states on free atoms' orbitals, made orthogonal by Löwdin's method, and our own script averages over energy, so counts and shares are approximate.", "A shell's centre is the mean energy of the middle 80% of its filled states, over all its element's atoms, and its marks are the means around their 10% and 90% points. Its count includes its share of the bonds, so a formally empty shell has one too.", "What a shell has below the lowest energy that is counted, as in the 2s bands of N, O and F, is left out, so its count can be short.", "Energies are from the valence-band top, and states are counted down to −12 eV, or −17 for Ba 5p. A shell may have gaps between its marks, so its centre is a mean and needn't be a level. Weight in a distant band can pull a mark far out, and the centre too.", "The shares of the highest filled and the lowest empty state are means over any states that are degenerate with them. Those within 0.3 eV can differ, since a flatter band nearby can outweigh that state.", "The rest of the states lies in shells that aren't named, such as most elements' outer s, or in no orbital, as between the atoms. Most metals' empty p shells aren't projected on, so their neighbours' counts and shares take in part of that weight.", "The empty d shell of Ba is projected on for the shares, and not for the counts.", "The d shell of Ba is wide enough to take in part of the neighbours' states, so its weight in the filled states can be too high.", "These states are calculated without spin–orbit coupling, which would split Ba 5p.", "The remaining notes are on the crystal's structure and ground state.", "The gap of a halide in r²SCAN is typically 25 to 35% too narrow, by our tests."], "values": {"filled_shells": {"Ba 5p": {"electrons_per_atom": 6.0, "centre_eV": -8.23, "lower_mark_eV": -8.4, "upper_mark_eV": -7.1}, "Zr 4d": {"electrons_per_atom": 1.5, "centre_eV": -2.57, "lower_mark_eV": -3.2, "upper_mark_eV": -1.4}, "F 2p": {"electrons_per_atom": 5.6, "centre_eV": -1.36, "lower_mark_eV": -2.9, "upper_mark_eV": -0.3}}, "shares_within_0.3_eV_of_the_valence_band_top_percent": {"F 2p": 98, "the rest": 1}, "shares_within_0.3_eV_of_the_conduction_band_bottom_percent": {"Zr 4d": 82, "F 2p": 12, "Ba 5d": 1, "the rest": 5}, "shares_of_the_highest_filled_state_percent": {"F 2p": 98, "Zr 4d": 1, "the rest": 1}, "shares_of_the_lowest_empty_state_percent": {"Zr 4d": 82, "F 2p": 12, "Ba 5d": 2, "the rest": 3}}, "structure": {"cell": {"a": 6.527, "b": 9.502, "c": 9.199, "beta": 127.25}, "sites": [["Ba", "4e", 0.0892, 0.181, 0.3618], ["Zr", "4e", 0.3802, 0.5362, 0.6355], ["F", "4e", 0.0485, 0.0316, 0.8855], ["F", "4e", 0.1803, 0.719, 0.5302], ["F", "4e", 0.228, 0.04, 0.6777], ["F", "4e", 0.3371, 0.1551, 0.2106], ["F", "4e", 0.426, 0.6041, 0.8595], ["F", "4e", 0.483, 0.6234, 0.4707]], "relaxed_in": "r²SCAN", "starting_structure": "a measured one from the Crystallography Open Database"}, "ground_state": {"method": "r²SCAN", "program": "our DFT code", "energy_above_hull_meV_per_atom": 0, "magnetic_order": "none"}, "notes_on_the_results": {"notes": ["The highest energy at which Ba 5p holds most of the states is −8.09 eV, and the next band begins 4.70 eV above that."]}, "run_times": {"this_property": ["Our DFT code, r²SCAN single point with density of states, 2 runs (32 atoms, 48 k-points, 432-point k-mesh for the density of states): 65 to 76 s each on 16 vCPUs (AMD EPYC).", "Of these, the runs added for the analysis of the shells (methods run: r²SCAN) used 17 vCPU-minutes.", "Of these, the runs added for the analysis of the band edges (methods run: r²SCAN) used 20 vCPU-minutes.", "A calculation may also rest on runs that weren't added for it."]}}